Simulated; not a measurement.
{"formula": "Cu2Cd", "space_group": "P6_3/mmc", "property": "optical response and colour of a metal", "method": {"name": "r²SCAN", "program": "dft", "known_error": "In our tests on 21 metals, its reflectance near 633 nm missed the measured one by 4 percentage points in the median, but by 19 to 28 in copper, TiN and AuAl₂, and in an earlier test by 38 in VN."}, "notes": ["The spectrum is that of independent particles, without local fields or spin–orbit coupling. The free electrons' damping isn't calculated, but taken as 0.1 eV. The transitions between bands are smeared by 0.1 eV, and their lifetimes, which would smooth peaks and dips, are left out.", "A reflectance is a flat surface's at normal incidence, and the colour is that of its mirror reflection in daylight. They and ε are means over polarisations. The film is free-standing and has that mean ε, and the sunlight is AM1.5G. The sphere is far smaller than the wavelength, and a value for a range is a mean over photon energy.", "r²SCAN puts the filled d bands of Cu too high, so any transitions from them begin too low, in a true metal by some tenths of an eV.", "The lowest plasmon is taken as the first energy at which ε₁ rises through zero with an ε₂ under 2, or under 5 if that zero is sharp. The strongest peak of energy loss can lie far higher. Over 8 eV ε₁ often grazes zero, so the plasmon can be many eV wide, and another zero could have counted. Its energy hasn't been tested against measurement."], "structure": {"cell": {"a": 4.973, "c": 8.003}, "sites": [["Cu", "2a", 0, 0, 0], ["Cu", "6h", 0.1686, 0.3372, 0.25], ["Cd", "4f", "1/3", "2/3", 0.5616]], "relaxed_in": "r²SCAN", "starting_structure": "a calculated one from the Materials Project"}, "values": {"unscreened_plasma_energy_of_free_electrons_eV": 7.0, "least_unscreened_plasma_energy_over_polarisations_eV": 6.43, "polarisation_of_plasmon_and_onset": "across c", "lowest_plasmon_eV": 10.44, "interband_onset_eV": null, "reflectance_percent": {"450 nm": 64, "550 nm": 76, "633 nm": 83, "650 nm": 84}, "permittivity_at_633_nm": {"ε1": -18, "ε2": 8.9}, "interband_ε2": {"0.5 eV": 98, "0.75 eV": 46, "1 eV": 43, "1.25 eV": 31, "1.5 eV": 14, "2 eV": 8.1, "3 eV": 7.7, "5 eV": 4.4}, "plasmonic_quality_−ε1/ε2_at_633_nm": 2.0, "colour_CIELAB": {"L*": 90, "a*": 4, "b*": 10, "C*": 10}, "sunlight_absorbed_by_an_opaque_piece_percent": 19, "daylight_through_a_10_nm_film_percent": 37, "width_of_hyperbolic_range_eV": 0.0, "absorption_of_a_small_sphere_in_water_um2_per_um3": {"400 to 700 nm": 21, "700 to 1350 nm": 1.5}, "mean_interband_ε2_from_800_to_2500_nm": 42}, "ground_state": {"method": "r²SCAN", "program": "dft", "energy_above_hull_meV_per_atom": 10, "magnetic_order": "none"}, "notes_on_the_results": {"notes": ["The free electrons' plasma energy is 7.00 eV (7.3 across c and 6.4 along c). The plasmon is given for light polarised across c, where the crystal conducts best. With the transitions between bands, the lowest plasmon lies at 10.44 eV, where that polarisation's ε₁ rises through zero and ε₂, with the free electrons' part, is 1.5.", "For light polarised across c, the ε₂ of the transitions between bands is already over 1 at 0.3 eV, the lowest energy that is looked at, so no onset is given. A clear window, in which it stays under 1 just above the plasmon, is looked for only where the plasmon lies under 5 eV.", "At 633 nm, depending on the polarisation, it reflects 85% across c and 80% along c, a contrast of 4 points by the unrounded values.", "The absorption of a small sphere of it in water has no strong, clear peak between 0.5 and 5 eV, but rises to 118 μm² per μm³ by 5 eV. The sphere's plasmon needs ε₁ near −3.5 and a small ε₂."]}, "run_times": {"this_property": ["r²SCAN single point with independent-particle optics (12 atoms, 486 k-points, 53 empty bands, k·p interpolation between the k-points): 47 min on 4 vCPUs (AMD EPYC)."]}}